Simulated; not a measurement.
{"formula": "CrPd14Cu", "space_group": "P4/mmm", "property": "electric field gradients and quadrupole couplings", "method": {"name": "r²SCAN", "program": "our DFT code", "known_error": "In our tests on 74 crystals, none a known magnet or with a U, 83 quadrupole couplings lay typically 10% from the measured ones, but small ones can be far off, and in four salts with nearly degenerate d orbitals Fe's Mössbauer splittings were mostly 1.6 to 3 times too large."}, "notes": ["The gradients are for atoms at rest. Vzz is the tensor's principal value of largest size. A coupling is the size of eQVzz/h, for the isotope's tabulated quadrupole moment Q (Stone, IAEA, INDC(NDS)-0833, 2021). A site's number counts its element's sites in the structure's order.", "The gradients are those of the magnetic state, whose order, uneven filling of the orbitals or slight distortion can give a site a gradient or an asymmetry that the structure's symmetry forbids. Where it makes a site's atoms differ, the largest is given. An NQR line leaves out the hyperfine field of that order, which would split it.", "The remaining notes are on the crystal's structure and ground state.", "r²SCAN puts the magnetic metals Cr, Fe and Co too low in energy beside many of their compounds, so one that has been made can seem unstable, most of all where that element is among its competing phases.", "r²SCAN can give a metal moments that are too large, or that the real one lacks, and can choose the wrong order."], "caution": "Some of these results are doubtful; see the notes after them.", "structure": {"cell": {"a": 5.501, "c": 7.763}, "sites": [["Cr", "1a", 0, 0, 0], ["Pd", "1b", 0, 0, 0.5], ["Pd", "1d", 0.5, 0.5, 0.5], ["Pd", "2e", 0, 0.5, 0.5], ["Pd", "2f", 0, 0.5, 0], ["Pd", "8r", 0.2499, 0.2499, 0.2439], ["Cu", "1c", 0.5, 0.5, 0]], "relaxed_in": "r²SCAN", "starting_structure": "a calculated one from the Alexandria database"}, "values": {"sites": {"Cr": {"Vzz_1e21_V_per_m2": 1.06, "asymmetry": 0.0, "isotope": "53Cr", "quadrupole_coupling_size_MHz": 3.84, "highest_NQR_line_MHz": 1.92}, "Pd1": {"Vzz_1e21_V_per_m2": -1.63, "asymmetry": 0.0, "isotope": "105Pd", "quadrupole_coupling_size_MHz": 26.0, "highest_NQR_line_MHz": 7.81}, "Pd2": {"Vzz_1e21_V_per_m2": -2.49, "asymmetry": 0.0, "isotope": "105Pd", "quadrupole_coupling_size_MHz": 39.7, "highest_NQR_line_MHz": 11.9}, "Pd3": {"Vzz_1e21_V_per_m2": 0.88, "asymmetry": 0.59, "isotope": "105Pd", "quadrupole_coupling_size_MHz": 14.1, "highest_NQR_line_MHz": 3.99}, "Pd4": {"Vzz_1e21_V_per_m2": 2.59, "asymmetry": 0.53, "isotope": "105Pd", "quadrupole_coupling_size_MHz": 41.3, "highest_NQR_line_MHz": 11.8}, "Pd5": {"Vzz_1e21_V_per_m2": 1.78, "asymmetry": 0.58, "isotope": "105Pd", "quadrupole_coupling_size_MHz": 28.4, "highest_NQR_line_MHz": 8.05}, "Cu": {"Vzz_1e21_V_per_m2": 0.84, "asymmetry": 0.0, "Vzz_axis": "along c", "isotope": "63Cu", "quadrupole_coupling_size_MHz": 4.45, "highest_NQR_line_MHz": 2.22}}}, "ground_state": {"method": "r²SCAN", "program": "our DFT code", "energy_above_hull_meV_per_atom": 5, "magnetic_order": "ferromagnetic"}, "notes_on_the_results": {"notes": ["By Löwdin's projections, Cu's d orbitals hold 9.77 electrons, and dxy + dx²−y² − (dxz + dyz)/2 − dz² is +0.02, with z along the axis of Vzz. These counts move charge from anions to cations, so they compare only between sites with like neighbours, and to about 0.03 electron. A positive imbalance makes Vzz more positive, but uneven p orbitals, which aren't counted, often outweigh it.", "The gradient at Pd1, Pd2, Pd3, Pd4 and Pd5 is what is left of large parts that cancel. In our repeats of gradients over 0.3 × 10²¹ V/m² that passed our other checks, our DFT code's and VASP's sizes differed by over a quarter at 3 of 36 sites of Pd and 12 of 55 of Pt.", "At Cr, Pd1, Pd2, Pd3, Pd4 and Pd5, a coarser mesh of k-points may change the gradient by up to a quarter, or by 0.04 × 10²¹ V/m² where it is small."]}, "run_times": {"this_property": ["Our DFT code, r²SCAN single point with electric field gradients, 2 runs (16 atoms, spin-polarised): 51 s (392 k-points) and 79 s (768 k-points) on 16 vCPUs (AMD EPYC).", "Our DFT code, r²SCAN single point (16 atoms, 1,152 k-points, spin-polarised): 2.4 min on 16 vCPUs (AMD EPYC).", "Together these used 74 vCPU-minutes."]}}